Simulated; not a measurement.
{"formula": "Na2BeTiS4", "space_group": "I-4", "property": "band gap", "method": {"name": "HSE06, without phonons or spin–orbit coupling, but for the values that name the coupling", "program": "dft", "known_error": "In our tests on 150 semiconductors to which it gave 1 to 4 eV, HSE06 missed the measured gap by 0.3 eV on average, and was up to about 1 eV too narrow in ionic ones."}, "notes": ["Coordinates of k are in the reciprocal axes of the conventional cell."], "values": {"band_gap_eV": 3.26, "gap_type": "indirect", "valence_top_at": "zone-boundary point k = (0.5, 0, 0.5)", "conduction_bottom_at": "zone-boundary point k = (0, 0, 1)", "least_direct_gap_eV": 3.38, "least_direct_gap_at": "zone-boundary point k = (0, 0, 1)", "band_gap_with_spin_orbit_eV": 3.26}, "structure": {"cell": {"a": 6.115, "c": 9.458}, "sites": [["Na", "2a", 0, 0, 0], ["Na", "2c", 0, 0.5, 0.25], ["Be", "2b", 0, 0, 0.5], ["Ti", "2d", 0, 0.5, 0.75], ["S", "8g", 0.1703, 0.239, 0.6202]], "relaxed_in": "r²SCAN", "starting_structure": "a calculated one from the Alexandria database"}, "ground_state": {"method": "r²SCAN", "program": "dft", "energy_above_hull_meV_per_atom": 87, "band_gap_eV": 2.47, "magnetic_order": "none"}, "notes_on_the_results": {"notes": ["Spin–orbit coupling doesn't change the gap in r²SCAN on this structure, and so is taken not to change HSE06's."]}, "run_times": {"this_property": ["HSE06 single point with band energies (8 atoms, 4×4×4 k-mesh, bands at 1 k-point): 11 s on 16 vCPUs (Intel Xeon).", "r²SCAN+SOC single point with band energies (8 atoms, 4×4×4 k-mesh, with a search for the band edges over many further k-points): 14 s on 16 vCPUs (Intel Xeon).", "Together these used 6.7 vCPU-minutes.", "Of these, the runs added for a study of the band edges with spin–orbit coupling (methods run: r²SCAN+SOC) used 3.7 vCPU-minutes.", "A calculation may also rest on runs that weren't added for it."]}}